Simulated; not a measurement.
{"formula": "InGe2SbTe5", "space_group": "P3m1", "property": "plasma frequency and Fermi velocity", "method": {"name": "r²SCAN+rVV10", "program": "The DFT code and BoltzTraP2 26.3.1", "known_error": "In our tests on 28 metals, its plasma frequencies missed the measured ones by 13% in the median and were mostly too high, most of all in the magnets Fe and FeSn, at 1.7 and 2.6 times the measured."}, "notes": ["BoltzTraP2 interpolated the bands from 231 irreducible k-points. The sums over the Fermi surface are at 300 K, without spin–orbit coupling. The plasma frequency is Drude's, unscreened. All electrons are taken to have one mean free path λ, which isn't calculated. Correlations that make electrons heavier are left out."], "values": {"plasma_frequency_eV": 1.59, "rms_fermi_velocity_1e5_m_per_s": 2.87, "resistivity_times_mean_free_path_1e-16_ohm_m2": 59.3, "lowest_plasma_frequency_eV": 1.48, "highest_plasma_frequency_eV": 1.63, "resistivity_times_mean_free_path_along_best_axis_1e-16_ohm_m2": 57.2, "resistivity_times_mean_free_path_along_worst_axis_1e-16_ohm_m2": 64.1}, "structure": {"cell": {"a": 4.204, "c": 17.484}, "sites": [["In", "1a", 0, 0, 0], ["Ge", "1b", "1/3", "2/3", 0.217], ["Ge", "1b", "1/3", "2/3", 0.5499], ["Sb", "1c", "2/3", "1/3", 0.774], ["Te", "1a", 0, 0, 0.2978], ["Te", "1a", 0, 0, 0.6736], ["Te", "1b", "1/3", "2/3", 0.8893], ["Te", "1c", "2/3", "1/3", 0.09], ["Te", "1c", "2/3", "1/3", 0.4694]], "relaxed_in": "r²SCAN+rVV10", "starting_structure": "a calculated one from the Materials Project"}, "ground_state": {"method": "r²SCAN+rVV10", "program": "dft", "energy_above_hull_meV_per_atom": 48, "magnetic_order": "none"}, "notes_on_the_results": {"notes": ["The plasma frequency is 1.63 eV in the ab plane and 1.48 along c, with a root mean square of 1.59. On their own k-mesh, these sums have 0.35 states per eV and atom at the Fermi level.", "The resistivity times λ is 57.2 × 10⁻¹⁶ Ω m² in the ab plane and 64.1 along c, with a harmonic mean of 59.3."]}, "run_times": {"this_property": ["r²SCAN+rVV10 single point with band energies, 5 runs (9 atoms, 225 k-points): from 8 s (bands at 38 k-points) to 40 s (bands at 320 k-points) on 16 vCPUs (AMD EPYC), summing to 2.1 min.", "BoltzTraP2, band interpolation and Boltzmann transport, 3 runs (9 atoms, 3 bands): from 2 s (38 irreducible k-points) to 2 s (231 irreducible k-points) on 4 vCPUs (Intel Xeon), summing to 6 s.", "Together these used 34 vCPU-minutes."]}}